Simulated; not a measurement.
{"formula": "BaY2O4", "space_group": "Pnma", "property": "spin–orbit splittings at the band edges", "method": {"name": "r²SCAN with spin–orbit coupling", "program": "dft", "known_error": "In our tests on 11 semiconductors with no atom heavier than tellurium, r²SCAN's split-off energies were typically 5% under the measured ones (in Carrier and Wei, arXiv:cond-mat/0403409), while its gaps are usually too narrow, and its spin splittings have had only one test against measurement (Sakano et al., arXiv:1205.3005)."}, "notes": ["The bands, and so the gap, were made self-consistent with spin–orbit coupling, with no atom moved.", "The crystal has an inversion, which with time reversal keeps every level twofold, so no band's spins are split.", "The remaining notes are on the crystal's structure and ground state.", "The gap in r²SCAN is typically 20 to 30% too narrow, by our tests."], "caution": "The crystal's structure or ground state is in some doubt; see the notes after the results.", "values": {"r²SCAN_gap_without_the_coupling_eV": 3.86, "r²SCAN_gap_with_the_coupling_eV": 3.86, "valence_top_at": "Γ", "conduction_bottom_at": "Γ", "valence_spin_splitting_meV": 0, "valence_spin_splitting_coefficient_α_eV_Å": 0, "conduction_spin_splitting_meV": 0, "conduction_spin_splitting_coefficient_α_eV_Å": 0}, "structure": {"cell": {"a": 10.412, "b": 3.455, "c": 12.126}, "sites": [["Ba", "4c", 0.2468, 0.25, 0.149], ["Y", "4c", 0.0736, 0.25, 0.3888], ["Y", "4c", 0.078, 0.25, 0.8911], ["O", "4c", 0.0709, 0.25, 0.5742], ["O", "4c", 0.2906, 0.25, 0.8406], ["O", "4c", 0.384, 0.25, 0.5183], ["O", "4c", 0.4814, 0.25, 0.283]], "relaxed_in": "r²SCAN", "starting_structure": "a calculated one from the Materials Project"}, "ground_state": {"method": "r²SCAN", "program": "dft", "energy_above_hull_meV_per_atom": 0, "magnetic_order": "none"}, "notes_on_the_results": {"notes": ["Without the coupling, neither edge is a threefold level that lies clear of the other bands, so no split-off energy is given.", "The remaining notes are on the crystal's structure and ground state.", "Learned potentials relaxed some other structures of this formula and put them higher, and DFT didn't calculate them, so one may still be lower."]}, "run_times": {"this_property": ["r²SCAN+SOC single point with band energies (28 atoms, 24 k-points, with a search for the band edges): 17 min on 16 vCPUs (Intel Xeon)."]}}